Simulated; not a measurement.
{"formula": "BeSnAsP", "space_group": "Cc", "property": "Seebeck coefficient against doping and temperature", "of": {"carriers": "electrons"}, "method": {"name": "Boltzmann equation at a constant relaxation time, on HSE06's bands with spin–orbit coupling, as our own script fitted them to its levels and r²SCAN's", "program": "The DFT code and BoltzTraP2 26.3.1", "known_error": "In our tests on 16 doped crystals with gaps under 1 eV in r²SCAN, it missed 66 measured coefficients by 20 μV/K in the median, and nine in ten by under 70."}, "notes": ["BoltzTraP2 interpolated the bands from 609 k-points that symmetry leaves distinct, and misses further points near the edges by about 2 meV.", "Each mass is that of one parabolic band with as many electrons and the same conductivity or Seebeck coefficient.", "The values without an axis are for grains of all orientations side by side. In so low a symmetry the axes are the conductivity's principal ones, which are found anew at each doping and temperature.", "While one sign of carrier conducts, the coefficient depends on how the relaxation time changes with energy, and not on its length. The second set of values has scattering in proportion to the density of states, which in doped crystals missed measurements by more, nearly always falling short, and sometimes had the wrong sign.", "Doping only moves the Fermi level in the static crystal's bands, which is crude at 10²¹ per cm³. Phonon drag and polarons are left out, and whether the crystal can be so doped or so heated isn't calculated."], "values": {"net_doping_per_cm3": [1e+18, 1e+19, 1e+20, 1e+21], "seebeck_coefficient_microvolt_per_K": {"300 K": [-459, -265, -99, -42], "600 K": [-555, -358, -177, -86], "900 K": [-627, -430, -244, -126]}, "seebeck_coefficient_with_scattering_by_density_of_states_microvolt_per_K": {"300 K": [-406, -214, -59, -8], "600 K": [-493, -297, -116, -23], "900 K": [-547, -351, -163, -43]}, "seebeck_coefficient_by_axis_microvolt_per_K": {"best conducting": {"300 K": [-460, -266, -100, -38], "600 K": [-555, -358, -176, -79], "900 K": [-623, -426, -240, -118]}, "second": {"300 K": [-458, -264, -99, -40], "600 K": [-552, -356, -174, -83], "900 K": [-622, -425, -239, -121]}, "third": {"300 K": [-462, -266, -97, -65], "600 K": [-576, -381, -209, -129], "900 K": [-681, -486, -304, -173]}}, "conductivity_over_relaxation_time_1e18_per_ohm_m_s": {"300 K": [0.082, 0.81, 7.3, 51], "600 K": [0.072, 0.72, 6.7, 52], "900 K": [0.065, 0.64, 6.2, 53]}, "conductivity_over_relaxation_time_by_axis_1e18_per_ohm_m_s": {"best conducting": {"300 K": [0.12, 1.2, 11, 71], "600 K": [0.1, 1.0, 9.7, 71], "900 K": [0.092, 0.92, 8.8, 71]}, "second": {"300 K": [0.11, 1.1, 10, 66], "600 K": [0.099, 0.99, 9.2, 67], "900 K": [0.088, 0.87, 8.3, 68]}, "third": {"300 K": [0.014, 0.14, 1.2, 15], "600 K": [0.013, 0.13, 1.3, 17], "900 K": [0.014, 0.14, 1.4, 19]}}, "undoped_seebeck_coefficient_microvolt_per_K": {"900 K": 14}, "undoped_seebeck_coefficient_with_scattering_by_density_of_states_microvolt_per_K": {"900 K": 262}, "undoped_seebeck_coefficient_by_axis_microvolt_per_K": {"best conducting": {"900 K": 97}, "second": {"900 K": -235}, "third": {"900 K": 317}}, "undoped_conductivity_over_relaxation_time_1e18_per_ohm_m_s": {"900 K": 0.0018}, "undoped_conductivity_over_relaxation_time_by_axis_1e18_per_ohm_m_s": {"best conducting": {"900 K": 0.0027}, "second": {"900 K": 0.0019}, "third": {"900 K": 0.00085}}, "undoped_carriers_of_each_sign_per_cm3": {"900 K": 1.4e+16}, "fermi_level_above_the_conduction_band_bottom_eV": {"300 K": [-0.07, -0.01, 0.09, 0.35], "600 K": [-0.21, -0.08, 0.06, 0.33], "900 K": [-0.36, -0.18, 0.01, 0.31]}, "conductivity_mass_in_electron_masses": {"300 K": [0.35, 0.35, 0.38, 0.55], "600 K": [0.39, 0.39, 0.42, 0.54], "900 K": [0.44, 0.44, 0.46, 0.54]}, "seebeck_mass_in_electron_masses": {"300 K": [0.77, 0.77, 0.77, 1.4], "600 K": [0.81, 0.81, 0.85, 1.5], "900 K": [0.94, 0.95, 1.0, 1.6]}, "highest_power_factor_over_relaxation_time_1e10_W_per_m_K2_s": {"300 K": 8.9, "600 K": 39, "900 K": 83}, "doping_at_that_power_factor_per_cm3": {"300 K": 1e+21, "600 K": 1e+21, "900 K": 1e+21}, "seebeck_coefficient_at_that_power_factor_microvolt_per_K": {"300 K": -42, "600 K": -86, "900 K": -126}, "with_a_coefficient_of_at_least_100_microvolt_per_K": {"highest_power_factor_over_relaxation_time_1e10_W_per_m_K2_s": {"300 K": 7.8, "600 K": 26}, "doping_at_that_power_factor_per_cm3": {"300 K": 5e+19, "600 K": 4e+20}, "seebeck_coefficient_at_that_power_factor_microvolt_per_K": {"300 K": -144, "600 K": -101}}, "gap_of_these_bands_eV": 1.34}, "structure": {"cell": {"a": 7.8, "b": 7.793, "c": 6.754, "beta": 125}, "sites": [["Be", "4a", 0, 0.1161, 0], ["Sn", "4a", 0.0118, 0.3711, 0.4994], ["As", "4a", 0.354, 0.152, 0.2493], ["P", "4a", 0.406, 0.4002, 0.7498]], "relaxed_in": "r²SCAN", "starting_structure": "a calculated one from the Open Quantum Materials Database"}, "ground_state": {"method": "r²SCAN", "program": "dft", "energy_above_hull_meV_per_atom": 5, "magnetic_order": "none"}, "notes_on_the_results": {"notes": ["The bands are r²SCAN's, corrected by a fit to HSE06's own levels at 78 k-points. Near the edges the fit misses a point that is left out of it by about 7 meV, on average.", "The bands have a gap of 1.34 eV, against a gap of 0.96 eV in r²SCAN with spin–orbit coupling.", "Within 0.3 eV of their bottom, the conduction bands have minima at a point near k = (0, 0, 0.33) (2 valleys). Here k is in the reciprocal axes of the conventional cell. Valleys with a barrier of under 15 meV between them count as one.", "The undoped values hang on the gap, and the coefficient above all on the assumption that electrons and holes have the same relaxation time. At 900 K they hold only for a perfect crystal, since a real one's defects can outnumber so few carriers. At 300 and 600 K the gap is too wide for the sums to give them.", "The highest power factor is sought among the dopings of 10¹⁷ to 10²¹ per cm³ that give the coefficient the carriers' own sign, and leave the Fermi level within 0.5 eV of the gap. At 300, 600 and 900 K it is still rising at one of those limits. At 300 and 600 K its coefficient is under 100 μV/K in size, so the carriers' own conduction of heat would leave a poor thermoelectric.", "The remaining notes are on the crystal's structure and ground state.", "At its size, the gap in r²SCAN is typically 20 to 40% too narrow, by our tests, and can be under half the real one."]}, "run_times": {"this_property": ["r²SCAN+SOC single point with band energies, 8 runs (8 atoms, 60 k-points): from 9 s (bands at 10 k-points) to 30 s (bands at 128 k-points) on 16 vCPUs (AMD EPYC), summing to 2.7 min.", "Gaussian-process model of a hybrid's correction to the bands, 4 runs: 2 to 4 s each on 4 vCPUs (AMD EPYC), summing to 13 s.", "HSE06+SOC single point with band energies, 3 runs (8 atoms, 32 k-points, light settings): from 1.9 min to 2.1 min (both of those: bands at 20 k-points) on 16 vCPUs (AMD EPYC), summing to 6.0 min.", "BoltzTraP2, band interpolation and Boltzmann transport (8 atoms, 16 bands, 609 irreducible k-points): 38 s on 4 vCPUs (AMD EPYC).", "BoltzTraP2, band interpolation and search for valleys (8 atoms, 16 bands, 609 irreducible k-points): 37 s on 4 vCPUs (AMD EPYC).", "Together these used 2.4 vCPU-hours."]}}